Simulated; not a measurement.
{"formula": "PtAgIn4", "space_group": "P4/mmm", "property": "plasma frequency and Fermi velocity", "method": {"name": "r²SCAN", "program": "The DFT code and BoltzTraP2 26.3.1", "known_error": "In our tests on 28 metals, its plasma frequencies missed the measured ones by 13% in the median and were mostly too high, most of all in the magnets Fe and FeSn, at 1.7 and 2.6 times the measured."}, "notes": ["BoltzTraP2 interpolated the bands from 356 irreducible k-points. The sums over the Fermi surface are at 300 K, without spin–orbit coupling. The plasma frequency is Drude's, unscreened. All electrons are taken to have one mean free path λ, which isn't calculated. Correlations that make electrons heavier are left out."], "values": {"plasma_frequency_eV": 7.1, "rms_fermi_velocity_1e5_m_per_s": 11.5, "resistivity_times_mean_free_path_1e-16_ohm_m2": 11.6, "lowest_plasma_frequency_eV": 6.83, "highest_plasma_frequency_eV": 7.23, "resistivity_times_mean_free_path_along_best_axis_1e-16_ohm_m2": 11.3, "resistivity_times_mean_free_path_along_worst_axis_1e-16_ohm_m2": 12.3}, "structure": {"cell": {"a": 4.592, "c": 6.5}, "sites": [["Pt", "1a", 0, 0, 0], ["Ag", "1d", 0.5, 0.5, 0.5], ["In", "4i", 0, 0.5, 0.2418]], "relaxed_in": "r²SCAN", "starting_structure": "a calculated one from the Alexandria database"}, "ground_state": {"method": "r²SCAN", "program": "dft", "energy_above_hull_meV_per_atom": 9, "magnetic_order": "none"}, "notes_on_the_results": {"notes": ["The plasma frequency is 7.23 eV in the ab plane and 6.83 along c, with a root mean square of 7.10. On their own k-mesh, these sums have 0.33 states per eV and atom at the Fermi level.", "The resistivity times λ is 11.3 × 10⁻¹⁶ Ω m² in the ab plane and 12.3 along c, with a harmonic mean of 11.6."]}, "run_times": {"this_property": ["r²SCAN single point with band energies, 2 runs (6 atoms, 360 k-points): 13 s (bands at 60 k-points) and 17 s (bands at 144 k-points) on 4 vCPUs (AMD EPYC).", "r²SCAN single point with band energies, 3 runs (6 atoms, 360 k-points): from 7 s (bands at 356 k-points) to 12 s (bands at 320 k-points) on 16 vCPUs (AMD EPYC), summing to 31 s.", "BoltzTraP2, band interpolation and Boltzmann transport, 3 runs (6 atoms): from 10 s (5 bands, 60 irreducible k-points) to 12 s (8 bands, 356 irreducible k-points) on 4 vCPUs (AMD EPYC), summing to 33 s.", "Together these used 12 vCPU-minutes."]}}